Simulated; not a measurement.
{"formula": "CsTaB2O6", "space_group": "Pmn2_1", "property": "Seebeck coefficient against doping and temperature", "of": {"carriers": "holes"}, "method": {"name": "Boltzmann equation at a constant relaxation time, on r²SCAN's bands with spin–orbit coupling", "program": "The DFT code and BoltzTraP2 26.3.1", "known_error": "In our only tests with gaps over 1 eV in r²SCAN, on three oxides and TiCoSb, whose gaps reach 2.2 eV, it fell short of all 14 measured coefficients, typically by a third. Our checks add no k-points between the lines that a note describes, so a value can occasionally be off by several times what they show, above all where many bands cross near an edge, as in a supercell."}, "notes": ["Each mass is that of one parabolic band with as many holes and the same conductivity or Seebeck coefficient.", "The values without an axis are for grains of all orientations side by side.", "While one sign of carrier conducts, the coefficient depends on how the relaxation time changes with energy, and not on its length. The second set of values has scattering in proportion to the density of states, which in doped crystals missed measurements by more, nearly always falling short, and sometimes had the wrong sign.", "Doping only moves the Fermi level in the static crystal's bands, which is crude at 10²¹ per cm³. Phonon drag and polarons are left out, and whether the crystal can be so doped or so heated isn't calculated.", "The remaining notes are on the crystal's structure and ground state.", "In a wide-gap oxide of Ti, V, Nb, Ta, Mo or W, the gap in r²SCAN is typically 0 to 15% below the measured edge of absorption, by our tests."], "caution": "Some of these results are doubtful; see the notes after them.", "values": {"net_doping_per_cm3": [1e+18, 1e+19, 1e+20, 1e+21], "seebeck_coefficient_microvolt_per_K": {"300 K": [735, 537, 339, 146], "600 K": [796, 597, 399, 200], "900 K": [825, 627, 428, 229]}, "seebeck_coefficient_with_scattering_by_density_of_states_microvolt_per_K": {"300 K": [694, 497, 305, 138], "600 K": [780, 581, 383, 189], "900 K": [810, 611, 413, 214]}, "seebeck_coefficient_by_axis_microvolt_per_K": {"a": {"300 K": [734, 536, 338, 144], "600 K": [793, 595, 396, 198], "900 K": [822, 624, 426, 226]}, "b": {"300 K": [742, 544, 347, 154], "600 K": [804, 606, 407, 208], "900 K": [834, 636, 437, 238]}, "c": {"300 K": [734, 535, 338, 145], "600 K": [794, 596, 397, 199], "900 K": [823, 625, 426, 227]}}, "conductivity_over_relaxation_time_1e18_per_ohm_m_s": {"300 K": [0.011, 0.11, 1.1, 11], "600 K": [0.011, 0.11, 1.1, 11], "900 K": [0.01, 0.1, 1.0, 9.9]}, "conductivity_over_relaxation_time_by_axis_1e18_per_ohm_m_s": {"a": {"300 K": [0.01, 0.1, 1.0, 10], "600 K": [0.01, 0.1, 1.0, 9.9], "900 K": [0.0094, 0.094, 0.94, 9.2]}, "b": {"300 K": [0.0056, 0.056, 0.56, 5.9], "600 K": [0.0059, 0.059, 0.59, 6.0], "900 K": [0.0058, 0.058, 0.58, 5.8]}, "c": {"300 K": [0.017, 0.17, 1.7, 16], "600 K": [0.016, 0.16, 1.6, 16], "900 K": [0.015, 0.15, 1.5, 15]}}, "fermi_level_below_the_valence_band_top_eV": {"300 K": [-0.15, -0.09, -0.03, 0.05], "600 K": [-0.36, -0.24, -0.12, 0.02], "900 K": [-0.58, -0.4, -0.22, -0.02]}, "conductivity_mass_in_electron_masses": {"300 K": [2.6, 2.6, 2.6, 2.6], "600 K": [2.6, 2.6, 2.6, 2.7], "900 K": [2.8, 2.8, 2.8, 2.8]}, "seebeck_mass_in_electron_masses": {"300 K": [6.5, 6.5, 6.5, 5.9], "600 K": [5.2, 5.2, 5.2, 4.8], "900 K": [4.3, 4.3, 4.3, 4.1]}, "highest_power_factor_over_relaxation_time_1e10_W_per_m_K2_s": {"300 K": 24, "600 K": 43, "900 K": 52}, "doping_at_that_power_factor_per_cm3": {"300 K": 8e+20, "600 K": 1e+21, "900 K": 1e+21}, "seebeck_coefficient_at_that_power_factor_microvolt_per_K": {"300 K": 162, "600 K": 200, "900 K": 229}, "gap_of_these_bands_eV": 3.91}, "structure": {"cell": {"a": 7.606, "b": 3.91, "c": 9.834}, "sites": [["Cs", "2a", 0, -0.0164, 0], ["Ta", "2a", 0, 0.5592, 0.3852], ["B", "4b", 0.1626, 0.4938, 0.6741], ["O", "2a", 0, 0.0382, 0.3827], ["O", "2a", 0, 0.4806, 0.7402], ["O", "4b", 0.1756, 0.5334, 0.5378], ["O", "4b", 0.1914, 0.5368, 0.2517]], "relaxed_in": "r²SCAN", "starting_structure": "a measured one from the Crystallography Open Database"}, "ground_state": {"method": "r²SCAN", "program": "dft", "energy_above_hull_meV_per_atom": 0, "magnetic_order": "none"}, "notes_on_the_results": {"notes": ["The bands have a gap of 3.91 eV, against a gap of 3.96 eV without spin–orbit coupling.", "Within 0.3 eV of their top, the valence bands have maxima at the zone-boundary point k = (0, 0.5, 0) (one valley), at the zone-boundary point k = (0.5, 0.5, 0.5) (one valley, 0.03 eV lower) and at the zone-boundary point k = (0, 0.5, 0) (one valley, 0.05 eV lower). Here k is in the reciprocal axes of the conventional cell. Valleys with a barrier of under 15 meV between them count as one. Where two bands cross, the interpolation can make the crossing look like a valley.", "The sums count the calculated bands' states within 1.2 eV of the band edges, with BoltzTraP2's limit on the Fermi function's argument (fd._FD_XMAX) set to 60. For the second set, our script finds the mean squared velocity at each energy in bins of 0.005 meV, on up to eight randomly shifted k-meshes.", "BoltzTraP2 interpolated the bands from 741 k-points that symmetry leaves distinct, and misses further points near the edges by about 1 meV. The crystal's lattice planes lie up to 9.8 Å apart, so each k-point near a band edge was put on a line of 12 across the zone, at right angles to those planes. As a check, the sums were repeated with lines of half as many, and with a Fourier series that is smoother from one line to the next, each time with other random shifts. That changes the given tables of Seebeck coefficients and conductivities by 5% or less, with a coefficient's size taken as at least 86 μV/K and at most 500.", "The highest power factor is sought among the dopings of 10¹⁷ to 10²¹ per cm³ that give the coefficient the carriers' own sign, and leave the Fermi level within 0.5 eV of the gap. At 600 and 900 K it is still rising at one of those limits."]}, "run_times": {"this_property": ["r²SCAN+SOC single point with band energies, 3 runs (20 atoms, 36 k-points): from 21 s (bands at 36 k-points) to 99 s (bands at 176 k-points) on 16 vCPUs (AMD EPYC), summing to 3.1 min.", "r²SCAN+SOC single point with band energies, 2 runs (20 atoms, 36 k-points): 3.3 min (bands at 233 k-points) and 6.8 min (bands at 232 k-points) on 16 vCPUs (Intel Xeon).", "BoltzTraP2, band interpolation and Boltzmann transport, 3 runs (20 atoms, 34 bands): from 44 s to 51 s (both of those: 741 irreducible k-points) on 4 vCPUs (AMD EPYC), summing to 2.4 min.", "BoltzTraP2, band interpolation and search for valleys (20 atoms, 34 bands, 282 irreducible k-points): 3 s on 4 vCPUs (Intel Xeon).", "Together these used 3.7 vCPU-hours."]}}